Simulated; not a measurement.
{"step": "CH3C(C)CH* → CH2C(C)CH* + H*", "face": "Ru(10-15)", "about": "Part of a network of reactions for the thermal atomic layer deposition of Ru on itself. The slab was cut from the crystal at rev-vdW-DF2's lattice (a = 2.711, c = 4.276 Å), and is 7.2 Å thick, with its lowest 50% of atoms held. It has narrow (0001) terraces, between steps of both close-packed sorts. In rev-vdW-DF2's tests of this slab with Cl, CO and an adatom, a finer k-mesh than the energies' moved an energy of adsorption by up to 0.01 eV (0.6%), a wider cell (where the site was the same) by 0.01 eV (0.6%), and more held layers by 0.13 eV (7.0%), where the percentages are of those energies' mean size.", "method": "Plane-wave PAW DFT in our DFT code. rev-vdW-DF2 made the structures and vibrations, from starts that learned potentials proposed, and r²SCAN+rVV10, optB88-vdW and RPBE are single points on those structures. optB88-vdW is close kin to rev-vdW-DF2, so their agreement shows little, and RPBE has no dispersion, so it binds large fragments too weakly. A star marks what is adsorbed. Each fragment is alone in its cell on a clean face, where a film that grows is crowded and rough. Energies are electronic, with no zero-point energy unless they say so. The slab is Ru80, with its lowest 40 atoms held, in a cell of 1.35 nm² by 22.5 Å, with a dipole correction. Its k-mesh is 2×2 shifted for structures and 3×3 for energies, which are extrapolated from a Gaussian smearing of 0.2 eV. Each energy had a search for lower electronic states. rev-vdW-DF2's also tested for a magnet, and the other methods have spin only where it found one. Wavenumbers are with the slab held still, so by the reduced mass the stretch of a bond to one of its atoms is too low, by up to about half where that atom is much the lighter. Reactants and products are each at their lowest found, and apart, from runs that aren't among those timed here. Atoms count as bonded within 1.22 times the sum of their covalent radii plus 0.1 Å, and hollows of different stacking aren't told apart.", "search": "The learned potential PET-MAD began 18 scans and 40 guesses with the bonds half made, and refined the lowest, which it also tried at 24 other places. Another learned potential climbed from 32 copies of the lowest tops. DFT tried 3 of the lowest paths, and a lower one may exist. Moves between sites and conformers are taken to be faster than the step. One calculator jumped between all these structures, which is the likely cause of any warning on its trajectory's energy.", "known_errors": ["Against 15 barriers of small molecules on Ru, Rh, Ir and NiAl, derived from measurements (three are those of functionals that match molecular beams, one of them RPBE), the mean absolute error was 0.41 eV (46% of the mean size) in rev-vdW-DF2, 0.50 (55%) in r²SCAN+rVV10, 0.35 (39%) in optB88-vdW and 0.16 (18%) in RPBE. On average rev-vdW-DF2 put the 7 from the gas 0.56 eV (77%) too low, the 5 splittings on the surface 0.29 eV (31%) too low and the 3 recombinations 0.28 eV (22%) too high. In rev-vdW-DF2, 29 differences between them of over 0.2 eV (0.87 on average) were 58% off, and 86% had the right sign. So rev-vdW-DF2 missed our pass mark (0.2 eV and 25%, with differences under 50% off and 85% right in sign). RPBE met it. Trends between faces are barely tested. No measured case had a halogen, a precursor or a large ligand, or was on Mo or a silicide.", "A random 162 steps were searched again on PET-MAD alone, about three times as hard and from another seed. In rev-vdW-DF2 its top was over 0.1 eV lower (about 14% of a typical barrier) in 24, and that much higher in 11. Only 10 of the lower ones were converged saddles that lead to the products, and those were at most 0.5 eV lower.", "As a test of the program alone, VASP made r²SCAN+rVV10 single points on the same structures for 1099 steps of smaller fragments without spin. Its barriers differed from our DFT code's by a mean 0.004 eV (0.6% of their mean size), and by at most 0.03."], "outcome": "The top is a saddle that was converged on DFT's forces, with a negative curvature along its mode. DFT relaxations from its two sides gave the structures before and after it. Those could stop at 0.05 eV/Å, so either may be a shelf and no true minimum.", "top_above_the_reactants_eV": {"rev-vdW-DF2": 0.79, "r²SCAN+rVV10": 0.78, "optB88-vdW": 0.89, "RPBE": 0.94, "range": "0.16 eV, 19% of their mean size (0.11 eV without RPBE)"}, "reaction_energy_eV": {"rev-vdW-DF2": 0.26, "r²SCAN+rVV10": 0.2, "optB88-vdW": 0.32, "RPBE": 0.4, "range": "0.20 eV, 68% of their mean size (0.12 eV without RPBE)", "signs": "agree"}, "rates": {"about": "By transition-state theory, at kT/h over the highest in free energy of the top and the two sides, with no tunnelling, diffusion or count of equivalent paths. Where two fragments meet, a constant is per site, and is to be multiplied by both coverages. The adsorbate's atoms vibrate harmonically on a rigid slab, with imaginary modes and those under 50 cm⁻¹ raised to that, which understates the entropy of what is loosely bound.", "°C": [200, 300, 400], "forward": {"rev-vdW-DF2_zero_point_change_to_the_top_eV": -0.15, "rev-vdW-DF2_prefactor_over_the_top_at_300_°C_per_s": "1.6e+12", "log10_rate_constant_per_s": {"rev-vdW-DF2": [5.4, 6.6, 7.5], "r²SCAN+rVV10": [5.5, 6.7, 7.6], "optB88-vdW": [4.4, 5.8, 6.8], "RPBE": [3.8, 5.3, 6.4], "range": [1.7, 1.4, 1.2], "range_without_RPBE": [1.1, 0.9, 0.8]}}, "backward": {"rev-vdW-DF2_zero_point_change_to_the_top_eV": -0.01, "rev-vdW-DF2_prefactor_over_the_top_at_300_°C_per_s": "6.7e+12", "log10_rate_constant_per_s": {"rev-vdW-DF2": [7.2, 8.2, 8.9], "r²SCAN+rVV10": [6.8, 7.8, 8.6], "optB88-vdW": [6.9, 8.0, 8.7], "RPBE": [7.2, 8.2, 8.9], "range": [0.4, 0.4, 0.3], "range_without_RPBE": [0.4, 0.4, 0.3]}}}, "in_rev-vdW-DF2": {"apart": {"CH3C(C)CH*": "C to 3 Ru; C to 2 Ru", "CH2C(C)CH*": "C to 3 Ru; C to 1 Ru (×2); C to 2 Ru", "H*": "H to 2 Ru"}, "along_the_path": {"before": {"eV_against_the_top_on_the_structures_mesh": -0.79, "parting_C5–H8_Å": 1.1, "bonded": "C to 3 Ru; C to 2 Ru"}, "top": {"eV_against_the_top_on_the_structures_mesh": 0.0, "parting_C5–H8_Å": 1.5, "bonded": "C to 3 Ru; C to 1 Ru (×2); C to 2 Ru; H to 1 Ru"}, "after": {"eV_against_the_top_on_the_structures_mesh": -0.51, "parting_C5–H8_Å": 2.99, "bonded": "C to 3 Ru; C to 1 Ru (×2); C to 2 Ru; H to 3 Ru"}}, "at_the_top": {"bonds_to_the_slab_Å": {"C1–Ru(s)": [2.01, 2.05, 2.06], "C2–Ru(s)": [2.17], "C3–Ru(s)": [1.95, 2.36], "C5–Ru(s)": [2.32], "H8–Ru(s)": [1.8]}, "own_bonds_Å": {"C1–C2": 1.47, "C2–C3": 1.44, "C3–H4": 1.1, "C2–C5": 1.46, "C5–H6": 1.09, "C5–H7": 1.1}, "bader_charge_e": -0.87, "bader_charges_e": {"C1": -0.49, "C2": -0.06, "C3": -0.32, "H4": 0.05, "C5": -0.09, "H6": 0.06, "H7": 0.07, "H8": -0.1}, "work_function_eV": {"clean": 4.87, "with_it": 4.59}, "d_band_centre_of_the_bonded_atoms_when_clean_eV": -1.45, "largest_move_of_a_slab_atom_Å": 0.23, "wavenumbers_cm-1": "750i 187 237 271 337 402 435 450 547 579 623 701 890 911 1022 1043 1077 1227 1262 1390 1449 2979 2997 3072", "structure_Å": "C1 0.00 0.00 -0.02; C2 0.91 -0.24 1.10; C3 1.92 0.74 1.43; H4 2.33 0.80 2.44; C5 1.10 -1.56 1.71; H6 1.49 -1.56 2.73; H7 0.33 -2.31 1.51; H8 2.20 -2.40 1.13; Ru(s) 0.49 -1.31 -1.54; Ru(s) 0.23 1.47 -1.43; Ru(s) -1.91 -0.16 -0.63; Ru(s) 2.63 -1.03 0.05; Ru(s) 2.60 1.72 -0.12"}}, "run_times": ["a search for a fragment's poses with the learned potential PET-MAD (88 atoms): 488 s on 16 vCPUs (Intel Xeon).", "a search for a step's saddles with the learned potential PET-MAD (88 atoms): 475 s on 16 vCPUs (AMD EPYC).", "rev-vdW-DF2 search for a saddle and its ends in our DFT code, with the learned potential PET-MAD choosing the steps, 2 runs (88 atoms): 701 to 747 s each on 16 vCPUs (AMD EPYC).", "rev-vdW-DF2 relaxation of a slab in our DFT code (80 atoms): 45 s on 16 vCPUs (AMD EPYC).", "rev-vdW-DF2 single point on a slab in our DFT code, with a search for lower electronic states, 3 runs (80 to 88 atoms): 29 to 1,182 s each on 16 vCPUs (AMD EPYC, Intel Xeon).", "r²SCAN+rVV10 single point on a slab in our DFT code, with a search for lower electronic states, 2 runs (80 to 88 atoms): 156 to 239 s each on 16 vCPUs (AMD EPYC).", "optB88-vdW single point on a slab in our DFT code, with a search for lower electronic states, 2 runs (80 to 88 atoms): 54 to 81 s each on 16 vCPUs (AMD EPYC).", "RPBE single point on a slab in our DFT code, with a search for lower electronic states, 2 runs (80 to 88 atoms): 37 to 53 s each on 16 vCPUs (AMD EPYC).", "searches for saddles and their ends with a learned potential, and not DFT (88 atoms): 35 s on one shared H100.", "rev-vdW-DF2 force constants of an adsorbate by finite differences in our DFT code, 2 runs (88 atoms): 573 to 639 s each on 16 vCPUs (AMD EPYC)."]}